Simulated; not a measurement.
{"formula": "Ba4Bi2O", "space_group": "I4mm", "property": "electric field gradients and quadrupole couplings", "method": {"name": "r²SCAN+rVV10", "program": "dft", "known_error": "In our tests on 74 crystals, 83 quadrupole couplings of various elements lay typically 10% from the measured ones, and within 25% four times in five, though small ones can be far off."}, "notes": ["The gradients are for atoms at rest. Vzz is the tensor's principal value of largest size. A coupling is the size of eQVzz/h, for the isotope's tabulated quadrupole moment Q (Stone, IAEA, INDC(NDS)-0833, 2021, and for Bi arXiv:2503.19488). A site's number counts its element's sites in the structure's order. The gradients are calculated with harder PAW data than usual, which can change the gradients at elements other than Bi by about a tenth.", "Spin–orbit coupling is left out, which can move the gradients at and beside Bi. In our tests it moved some heavy elements' by next to nothing, and Bi's in Bi₂Se₃ by over half.", "The remaining notes are on the crystal's structure and ground state.", "The ground state's two gaps alone don't show whether spin–orbit coupling has inverted the bands.", "Without spin–orbit coupling, the gap in r²SCAN+rVV10 of a compound of Pb, Bi or Po can be far wider than the real one, as it is in PbTe and Bi₂Te₃.", "With spin–orbit coupling a gap in r²SCAN+rVV10 is usually too narrow, unless the bands are inverted, so it needn't be nearer the real one than the gap without."], "values": {"sites": {"Ba1": {"Vzz_1e21_V_per_m2": -7.24, "asymmetry": 0.0, "isotope": "137Ba", "quadrupole_coupling_size_MHz": 41.3, "highest_NQR_line_MHz": 20.6}, "Ba2": {"Vzz_1e21_V_per_m2": 4.77, "asymmetry": 0.0, "isotope": "137Ba", "quadrupole_coupling_size_MHz": 27.2, "highest_NQR_line_MHz": 13.6}, "Ba3": {"Vzz_1e21_V_per_m2": -15.4, "asymmetry": 0.53, "isotope": "137Ba", "quadrupole_coupling_size_MHz": 88.1, "highest_NQR_line_MHz": 46.0}, "Bi1": {"Vzz_1e21_V_per_m2": -5.47, "asymmetry": 0.0, "Vzz_axis": "along c (towards a neighbouring Ba)", "isotope": "209Bi", "quadrupole_coupling_size_MHz": 55.8, "highest_NQR_line_MHz": 9.3}, "Bi2": {"Vzz_1e21_V_per_m2": -7.42, "asymmetry": 0.0, "Vzz_axis": "along c (towards a neighbouring Ba)", "isotope": "209Bi", "quadrupole_coupling_size_MHz": 75.7, "highest_NQR_line_MHz": 12.6}, "O": {"Vzz_1e21_V_per_m2": 2.97, "asymmetry": 0.0, "isotope": "17O", "quadrupole_coupling_size_MHz": 1.84, "highest_NQR_line_MHz": 0.552}}}, "structure": {"cell": {"a": 5.26, "c": 18.766}, "sites": [["Ba", "2a", 0, 0, 0], ["Ba", "2a", 0, 0, 0.3436], ["Ba", "4b", 0, 0.5, 0.1632], ["Bi", "2a", 0, 0, 0.5276], ["Bi", "2a", 0, 0, 0.8024], ["O", "2a", 0, 0, 0.144]], "relaxed_in": "r²SCAN+rVV10", "starting_structure": "a calculated one from the Materials Project"}, "ground_state": {"method": "r²SCAN+rVV10", "program": "dft", "energy_above_hull_meV_per_atom": 0, "magnetic_order": "none"}, "notes_on_the_results": {"notes": ["By Löwdin's projections, Bi1's p orbital along the axis of Vzz holds 1.31 electrons, and the two across it 1.32 each on average; Bi2's p orbital along the axis of Vzz holds 1.34 electrons, and the two across it 1.33 each on average. These counts move charge from anions to cations, so they compare only between sites with like neighbours, and to about 0.03 electron. So small an imbalance says little about the gradient."]}, "run_times": {"this_property": ["r²SCAN+rVV10 single point with electric field gradients (7 atoms, 147 k-points, 800 eV cutoff): 57 s on 4 vCPUs (AMD EPYC).", "r²SCAN+rVV10 single point (7 atoms, 147 k-points): 22 s on 4 vCPUs (AMD EPYC).", "Together these used 5.3 vCPU-minutes."]}}